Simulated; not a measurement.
{"formula": "Cs2Hg(CO3)2", "space_group": "C2/m", "property": "spin–orbit splittings at the band edges", "method": {"name": "r²SCAN with spin–orbit coupling", "program": "dft", "known_error": "In our tests on 11 semiconductors with no atom heavier than tellurium, r²SCAN's split-off energies were typically 5% under the measured ones (in Carrier and Wei, arXiv:cond-mat/0403409), while its gaps are usually too narrow, and its spin splittings have had only one test against measurement (Sakano et al., arXiv:1205.3005)."}, "notes": ["The bands, and so the gap, were made self-consistent with spin–orbit coupling, with no atom moved.", "The crystal has an inversion, which with time reversal keeps every level twofold, so no band's spins are split.", "Coordinates of k are in the reciprocal axes of the conventional cell.", "The remaining notes are on the crystal's structure and ground state.", "The gap in r²SCAN is typically 20 to 30% too narrow, by our tests."], "structure": {"cell": {"a": 12.066, "b": 5.188, "c": 7.125, "beta": 114.14}, "sites": [["Cs", "4i", 0.1853, 0, 0.6875], ["Hg", "2a", 0, 0, 0], ["C", "4i", 0.4974, 0, 0.2113], ["O", "4i", 0.3838, 0, 0.1137], ["O", "8j", 0.0597, 0.2856, 0.266]], "relaxed_in": "r²SCAN", "starting_structure": "a calculated one from the Alexandria database"}, "values": {"r²SCAN_gap_without_the_coupling_eV": 1.41, "r²SCAN_gap_with_the_coupling_eV": 1.39, "valence_top_at": "zone-boundary point k = (1, 0, −0.5)", "conduction_bottom_at": "Γ", "valence_spin_splitting_meV": 0, "valence_spin_splitting_coefficient_α_eV_Å": 0, "conduction_spin_splitting_meV": 0, "conduction_spin_splitting_coefficient_α_eV_Å": 0}, "ground_state": {"method": "r²SCAN", "program": "dft", "energy_above_hull_meV_per_atom": 13, "magnetic_order": "none"}, "notes_on_the_results": {"notes": ["Without the coupling, neither edge is a threefold level that lies clear of the other bands, so no split-off energy is given."]}, "run_times": {"this_property": ["r²SCAN+SOC single point with band energies (11 atoms, 48 k-points, with a search for the band edges over many further k-points): 22 s on 16 vCPUs (Intel Xeon)."]}}